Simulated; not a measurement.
{"material": "amorphous Sc₀.₆Ca₀.₄O₁.₃ on GaN", "family": "amorphous insulators on GaN and silicon carbide", "design": {"channel": "GaN", "host": "Sc", "guest": "Ca", "share": 0.4, "nitrogen": 0}, "what": "one periodic stack of amorphous Sc₀.₆Ca₀.₄O₁.₃ and GaN(0001), with two interfaces", "formula": "Ca20Ga120Sc30H18N120O74", "method": "Quenched from the melt with the learned potential PET-MAD, and partly relaxed in r²SCAN with the channel's inner planes held. The barriers use this stack's line-up, HSE06 edges for the channel, and dielectric-dependent PBE0 edges for the vibrating glass. The channel is two mirrored halves, whose backs are capped with hydrogen and face each other across a gap.", "check_against_measurements": {"summary": "Barriers for holes were compared with 18 photoemission values from three groups, mostly of simple oxides on GaN. A change of insulator within one group's values was 0.63 eV off, against 1.03 eV for predicting no change, but among the metal oxides alone it was hardly better than predicting no change. Barriers for electrons failed the same check (1.6 eV off, no better than no change), and oxynitrides, the interface's own dipole and the other properties are unchecked.", "properties": {"barrier for holes": {"bar": "missed, with an error in a change of 0.63 eV, where 0.5 was allowed and predicting no change gives 1.03", "least_change_taken_as_resolved": "0.65 eV"}}, "failed": {"barrier for electrons": "an error in a change of 1.63 eV, against a bar of 0.50 and 1.60 for predicting no change"}}, "known_limit": "Against 12 measured cases on GaN and SiC, ten of this method's conduction edges were within about 0.8 eV, as often high as low. MgO's was about 3 eV too low, and that of an oxide of Al and Ti 1.5 eV too high. So a change in the barrier for electrons between insulators was no better than predicting none.", "caveats": ["By our own rule, a cell is partly crystallised if its cations' strongest Bragg peak is over half a perfect crystal's. Glassy ones have 0.15 to 0.4 of it, and some lie between.", "The hybrid's gaps of these glasses can miss those of real films by about 2 eV either way. Silica's is 9.9 eV against a measured 8.9 (Afanas'ev and Stesmans, 2000), and MgO's barriers on GaN are 2.3 eV for holes and 0.1 for electrons, against a measured 1.2 and 2.8 (Supardan and colleagues, 2019)."], "quench_ps": 13.8, "partly_crystallised": false, "strongest_bragg_peak_of_the_cations": 0.215, "barriers_ev": {"electrons": 1.342, "holes": 1.158}, "r2scan_gap_at_one_k_point_ev": 2.383, "largest_force_left_ev_angstrom": 0.082, "structure_from_learned_potential": {"lattice_angstrom": [[9.567, 5.524, 0.0], [-9.567, 5.524, 0.0], [0.0, 0.0, 47.863]], "sites_fractional": [["Ga", 0.0083, 0.5048, 0.5878], ["Ga", 0.1761, 0.8378, 0.587], ["Ga", 0.0069, 0.0021, 0.5856], ["Ga", 0.1682, 0.3343, 0.5857], ["Ga", 0.3378, 0.6669, 0.5861], ["Ga", 0.3402, 0.1686, 0.5856], ["Ga", 0.4999, 0.4998, 0.588], ["Ga", 0.6686, 0.8333, 0.5783], ["Ga", 0.508, 0.007, 0.5888], ["Ga", 0.6767, 0.3367, 0.5866], ["Ga", 0.8454, 0.6763, 0.5869], ["Ga", 0.8379, 0.1675, 0.5847], ["N", 0.173, 0.6698, 0.5731], ["N", 0.3412, 0.0027, 0.5729], ["N", 0.1721, 0.1695, 0.5724], ["N", 0.3369, 0.5004, 0.5726], ["N", 0.5033, 0.8375, 0.5729], ["N", 0.5083, 0.3381, 0.5737], ["N", 0.6703, 0.6657, 0.5735], ["N", 0.8379, 0.9994, 0.5721], ["N", 0.6713, 0.1688, 0.5725], ["N", 0.8408, 0.5069, 0.5735], ["N", 0.0093, 0.8379, 0.5724], ["N", 0.004, 0.3358, 0.5723], ["Ga", 0.1667, 0.6668, 0.5324], ["Ga", 0.3341, 0.0, 0.5323], ["Ga", 0.1678, 0.1674, 0.5319], ["Ga", 0.3338, 0.4998, 0.5321], ["Ga", 0.4981, 0.8343, 0.5314], ["Ga", 0.5013, 0.334, 0.5325], ["Ga", 0.6669, 0.6639, 0.5316], ["Ga", 0.8358, 0.0018, 0.5308], ["Ga", 0.6663, 0.1667, 0.5321], ["Ga", 0.8346, 0.5006, 0.5326], ["Ga", 0.0016, 0.8337, 0.532], ["Ga", 0.0011, 0.3346, 0.5319], ["N", 0.0, 0.5, 0.5186], ["N", 0.1667, 0.8333, 0.5186], ["N", 0.0, 0.0, 0.5186], ["N", 0.1667, 0.3333, 0.5186], ["N", 0.3333, 0.6667, 0.5186], ["N", 0.3333, 0.1667, 0.5186], ["N", 0.5, 0.5, 0.5186], ["N", 0.6667, 0.8333, 0.5186], ["N", 0.5, 0.0, 0.5186], ["N", 0.6667, 0.3333, 0.5186], ["N", 0.8333, 0.6667, 0.5186], ["N", 0.8333, 0.1667, 0.5186], ["Ga", 0.0, 0.5, 0.4777], ["Ga", 0.1667, 0.8333, 0.4777], ["Ga", 0.0, 0.0, 0.4777], ["Ga", 0.1667, 0.3333, 0.4777], ["Ga", 0.3333, 0.6667, 0.4777], ["Ga", 0.3333, 0.1667, 0.4777], ["Ga", 0.5, 0.5, 0.4777], ["Ga", 0.6667, 0.8333, 0.4777], ["Ga", 0.5, 0.0, 0.4777], ["Ga", 0.6667, 0.3333, 0.4777], ["Ga", 0.8333, 0.6667, 0.4777], ["Ga", 0.8333, 0.1667, 0.4777], ["N", 0.1667, 0.6667, 0.4643], ["N", 0.3333, 1.0, 0.4643], ["N", 0.1667, 0.1667, 0.4643], ["N", 0.3333, 0.5, 0.4643], ["N", 0.5, 0.8333, 0.4643], ["N", 0.5, 0.3333, 0.4643], ["N", 0.6667, 0.6667, 0.4643], ["N", 0.8333, 1.0, 0.4643], ["N", 0.6667, 0.1667, 0.4643], ["N", 0.8333, 0.5, 0.4643], ["N", 0.0, 0.8333, 0.4643], ["N", 1.0, 0.3333, 0.4643], ["Ga", 0.1667, 0.6667, 0.4234], ["Ga", 0.3333, 1.0, 0.4234], ["Ga", 0.1667, 0.1667, 0.4234], ["Ga", 0.3333, 0.5, 0.4234], ["Ga", 0.5, 0.8333, 0.4234], ["Ga", 0.5, 0.3333, 0.4234], ["Ga", 0.6667, 0.6667, 0.4234], ["Ga", 0.8333, 1.0, 0.4234], ["Ga", 0.6667, 0.1667, 0.4234], ["Ga", 0.8333, 0.5, 0.4234], ["Ga", 0.0, 0.8333, 0.4234], ["Ga", 1.0, 0.3333, 0.4234], ["N", 0.0, 0.5, 0.41], ["N", 0.1667, 0.8333, 0.41], ["N", 0.0, 0.0, 0.41], ["N", 0.1667, 0.3333, 0.41], ["N", 0.3333, 0.6667, 0.41], ["N", 0.3333, 0.1667, 0.41], ["N", 0.5, 0.5, 0.41], ["N", 0.6667, 0.8333, 0.41], ["N", 0.5, 0.0, 0.41], ["N", 0.6667, 0.3333, 0.41], ["N", 0.8333, 0.6667, 0.41], ["N", 0.8333, 0.1667, 0.41], ["Ga", 0.0, 0.5, 0.3692], ["Ga", 0.1667, 0.8333, 0.3692], ["Ga", 0.0, 0.0, 0.3692], ["Ga", 0.1667, 0.3333, 0.3692], ["Ga", 0.3333, 0.6667, 0.3692], ["Ga", 0.3333, 0.1667, 0.3692], ["Ga", 0.5, 0.5, 0.3692], ["Ga", 0.6667, 0.8333, 0.3692], ["Ga", 0.5, 0.0, 0.3692], ["Ga", 0.6667, 0.3333, 0.3692], ["Ga", 0.8333, 0.6667, 0.3692], ["Ga", 0.8333, 0.1667, 0.3692], ["N", 0.1667, 0.6667, 0.3558], ["N", 0.3333, 1.0, 0.3558], ["N", 0.1667, 0.1667, 0.3558], ["N", 0.3333, 0.5, 0.3558], ["N", 0.5, 0.8333, 0.3558], ["N", 0.5, 0.3333, 0.3558], ["N", 0.6667, 0.6667, 0.3558], ["N", 0.8333, 1.0, 0.3558], ["N", 0.6667, 0.1667, 0.3558], ["N", 0.8333, 0.5, 0.3558], ["N", 0.0, 0.8333, 0.3558], ["N", 1.0, 0.3333, 0.3558], ["H", 0.3333, 1.0, 0.3345], ["H", 0.1667, 0.1667, 0.3345], ["H", 0.3333, 0.5, 0.3345], ["H", 0.5, 0.8333, 0.3345], ["H", 0.6667, 0.6667, 0.3345], ["H", 0.6667, 0.1667, 0.3345], ["H", 0.8333, 0.5, 0.3345], ["H", 0.0, 0.8333, 0.3345], ["H", 1.0, 0.3333, 0.3345], ["Ga", 0.0057, 0.5023, 0.9998], ["Ga", 0.1645, 0.8327, 0.0097], ["Ga", 0.9996, 0.0006, 0.9976], ["Ga", 0.1665, 0.3308, 0.9994], ["Ga", 0.3392, 0.6629, 0.9995], ["Ga", 0.3337, 0.1648, 0.0001], ["Ga", 0.498, 0.4895, 0.0001], ["Ga", 0.6732, 0.8334, 0.998], ["Ga", 0.5015, 0.9944, 0.998], ["Ga", 0.666, 0.33, 0.0023], ["Ga", 0.8333, 0.6613, 0.9981], ["Ga", 0.8335, 0.1637, 0.9983], ["N", 0.1727, 0.6682, 0.014], ["N", 0.3361, 0.9981, 0.0135], ["N", 0.1661, 0.1635, 0.0128], ["N", 0.3327, 0.4958, 0.0136], ["N", 0.5033, 0.8312, 0.0126], ["N", 0.4985, 0.3271, 0.0151], ["N", 0.6666, 0.6616, 0.0122], ["N", 0.836, 0.9994, 0.0131], ["N", 0.6654, 0.1599, 0.0132], ["N", 0.837, 0.4988, 0.0134], ["N", 0.9973, 0.8334, 0.0135], ["N", 0.0005, 0.3324, 0.0129], ["Ga", 0.1676, 0.6642, 0.0553], ["Ga", 0.337, 0.0028, 0.055], ["Ga", 0.1661, 0.1662, 0.0537], ["Ga", 0.3332, 0.499, 0.0541], ["Ga", 0.5011, 0.8334, 0.0535], ["Ga", 0.4999, 0.3332, 0.0549], ["Ga", 0.6664, 0.6662, 0.0533], ["Ga", 0.8334, 0.0001, 0.0535], ["Ga", 0.6671, 0.1653, 0.0539], ["Ga", 0.8341, 0.5004, 0.054], ["Ga", 0.9964, 0.8337, 0.0549], ["Ga", 0.9997, 0.3324, 0.0537], ["N", 0.0, 0.5, 0.0676], ["N", 0.1667, 0.8333, 0.0676], ["N", 0.0, 0.0, 0.0676], ["N", 0.1667, 0.3333, 0.0676], ["N", 0.3333, 0.6667, 0.0676], ["N", 0.3333, 0.1667, 0.0676], ["N", 0.5, 0.5, 0.0676], ["N", 0.6667, 0.8333, 0.0676], ["N", 0.5, 0.0, 0.0676], ["N", 0.6667, 0.3333, 0.0676], ["N", 0.8333, 0.6667, 0.0676], ["N", 0.8333, 0.1667, 0.0676], ["Ga", 0.0, 0.5, 0.1085], ["Ga", 0.1667, 0.8333, 0.1085], ["Ga", 0.0, 0.0, 0.1085], ["Ga", 0.1667, 0.3333, 0.1085], ["Ga", 0.3333, 0.6667, 0.1085], ["Ga", 0.3333, 0.1667, 0.1085], ["Ga", 0.5, 0.5, 0.1085], ["Ga", 0.6667, 0.8333, 0.1085], ["Ga", 0.5, 0.0, 0.1085], ["Ga", 0.6667, 0.3333, 0.1085], ["Ga", 0.8333, 0.6667, 0.1085], ["Ga", 0.8333, 0.1667, 0.1085], ["N", 0.1667, 0.6667, 0.1219], ["N", 0.3333, 1.0, 0.1219], ["N", 0.1667, 0.1667, 0.1219], ["N", 0.3333, 0.5, 0.1219], ["N", 0.5, 0.8333, 0.1219], ["N", 0.5, 0.3333, 0.1219], ["N", 0.6667, 0.6667, 0.1219], ["N", 0.8333, 1.0, 0.1219], ["N", 0.6667, 0.1667, 0.1219], ["N", 0.8333, 0.5, 0.1219], ["N", 0.0, 0.8333, 0.1219], ["N", 1.0, 0.3333, 0.1219], ["Ga", 0.1667, 0.6667, 0.1628], ["Ga", 0.3333, 1.0, 0.1628], ["Ga", 0.1667, 0.1667, 0.1628], ["Ga", 0.3333, 0.5, 0.1628], ["Ga", 0.5, 0.8333, 0.1628], ["Ga", 0.5, 0.3333, 0.1628], ["Ga", 0.6667, 0.6667, 0.1628], ["Ga", 0.8333, 1.0, 0.1628], ["Ga", 0.6667, 0.1667, 0.1628], ["Ga", 0.8333, 0.5, 0.1628], ["Ga", 0.0, 0.8333, 0.1628], ["Ga", 1.0, 0.3333, 0.1628], ["N", 0.0, 0.5, 0.1762], ["N", 0.1667, 0.8333, 0.1762], ["N", 0.0, 0.0, 0.1762], ["N", 0.1667, 0.3333, 0.1762], ["N", 0.3333, 0.6667, 0.1762], ["N", 0.3333, 0.1667, 0.1762], ["N", 0.5, 0.5, 0.1762], ["N", 0.6667, 0.8333, 0.1762], ["N", 0.5, 0.0, 0.1762], ["N", 0.6667, 0.3333, 0.1762], ["N", 0.8333, 0.6667, 0.1762], ["N", 0.8333, 0.1667, 0.1762], ["Ga", 0.0, 0.5, 0.2171], ["Ga", 0.1667, 0.8333, 0.2171], ["Ga", 0.0, 0.0, 0.2171], ["Ga", 0.1667, 0.3333, 0.2171], ["Ga", 0.3333, 0.6667, 0.2171], ["Ga", 0.3333, 0.1667, 0.2171], ["Ga", 0.5, 0.5, 0.2171], ["Ga", 0.6667, 0.8333, 0.2171], ["Ga", 0.5, 0.0, 0.2171], ["Ga", 0.6667, 0.3333, 0.2171], ["Ga", 0.8333, 0.6667, 0.2171], ["Ga", 0.8333, 0.1667, 0.2171], ["N", 0.1667, 0.6667, 0.2304], ["N", 0.3333, 1.0, 0.2304], ["N", 0.1667, 0.1667, 0.2304], ["N", 0.3333, 0.5, 0.2304], ["N", 0.5, 0.8333, 0.2304], ["N", 0.5, 0.3333, 0.2304], ["N", 0.6667, 0.6667, 0.2304], ["N", 0.8333, 1.0, 0.2304], ["N", 0.6667, 0.1667, 0.2304], ["N", 0.8333, 0.5, 0.2304], ["N", 0.0, 0.8333, 0.2304], ["N", 1.0, 0.3333, 0.2304], ["H", 0.3333, 1.0, 0.2517], ["H", 0.1667, 0.1667, 0.2517], ["H", 0.3333, 0.5, 0.2517], ["H", 0.5, 0.8333, 0.2517], ["H", 0.6667, 0.6667, 0.2517], ["H", 0.6667, 0.1667, 0.2517], ["H", 0.8333, 0.5, 0.2517], ["H", 0.0, 0.8333, 0.2517], ["H", 1.0, 0.3333, 0.2517], ["O", 0.8711, 0.7161, 0.8972], ["O", 0.1786, 0.3315, 0.6248], ["Sc", 0.4134, 0.5447, 0.7628], ["O", 0.4971, 0.9099, 0.8115], ["O", 0.8589, 0.7088, 0.6252], ["Sc", 0.4449, 0.24, 0.7707], ["Ca", 0.9574, 0.7437, 0.8269], ["O", 0.3774, 0.5285, 0.8554], ["O", 0.4224, 0.8728, 0.697], ["O", 0.963, 0.4129, 0.8034], ["Sc", 0.992, 0.16, 0.9354], ["O", 0.0158, 0.9403, 0.8025], ["O", 0.4421, 0.2408, 0.9102], ["O", 0.4393, 0.0637, 0.8605], ["Sc", 0.4938, 0.0495, 0.7194], ["Sc", 0.2249, 0.3318, 0.8772], ["Ca", 0.1647, 0.8962, 0.7709], ["Ca", 0.7925, 0.3699, 0.7103], ["O", 0.8374, 0.1682, 0.9601], ["O", 0.4971, 0.5074, 0.6268], ["O", 0.0985, 0.9983, 0.7379], ["O", 0.6197, 0.2625, 0.7973], ["O", 0.215, 0.725, 0.7505], ["O", 0.3373, 0.1547, 0.9619], ["O", 0.6065, 0.3432, 0.7404], ["O", 0.2784, 0.22, 0.8532], ["Ca", 0.921, 0.8269, 0.7132], ["O", 0.9647, 0.5621, 0.8561], ["Sc", 0.3631, 0.652, 0.888], ["O", 0.0229, 0.7348, 0.6841], ["Sc", 0.0888, 0.5468, 0.7729], ["O", 0.0558, 0.3127, 0.8597], ["Sc", 0.3976, 0.8218, 0.7731], ["O", 0.5214, 0.459, 0.7794], ["Ca", 0.5487, 0.7652, 0.7094], ["O", 0.648, 0.3983, 0.6819], ["Sc", 0.497, 0.364, 0.7088], ["O", 0.6559, 0.3234, 0.9646], ["O", 0.2, 0.4365, 0.7508], ["Sc", 0.3255, 0.4982, 0.6454], ["O", 0.5566, 0.7596, 0.8999], ["Ca", 0.6616, 0.9821, 0.9298], ["O", 0.1322, 0.8667, 0.8589], ["Sc", 0.8051, 0.4218, 0.8319], ["Ca", 0.6898, 0.5226, 0.6443], ["Ca", 0.8432, 0.3714, 0.941], ["O", 0.3301, 0.0426, 0.8088], ["Sc", 0.8616, 0.117, 0.716], ["O", 0.0104, 0.4912, 0.6256], ["O", 0.3055, 0.3161, 0.6768], ["O", 0.8051, 0.7117, 0.7519], ["Sc", 0.324, 0.3031, 0.9383], ["O", 0.1977, 0.6543, 0.9085], ["O", 0.357, 0.6634, 0.624], ["Sc", 0.7368, 0.5237, 0.7669], ["Sc", 0.2827, 0.8701, 0.8353], ["O", 0.1826, 0.8394, 0.6256], ["O", 0.6985, 0.3387, 0.6254], ["O", 0.3244, 0.2638, 0.7358], ["O", 0.0149, 0.0087, 0.6239], ["Ca", 0.6722, 0.6602, 0.875], ["O", 0.1629, 0.3222, 0.9603], ["O", 0.9097, 0.4771, 0.7505], ["O", 0.8658, 0.6759, 0.9609], ["Sc", 0.5785, 0.2452, 0.88], ["Ca", 0.5217, 0.6465, 0.9417], ["Sc", 0.2103, 0.1152, 0.7053], ["Ca", 0.5041, 0.4462, 0.8271], ["Sc", 0.032, 0.8319, 0.6477], ["O", 0.9994, 0.3427, 0.9153], ["O", 0.3246, 0.7341, 0.8536], ["O", 0.3221, 0.4766, 0.9124], ["O", 0.8435, 0.1584, 0.6225], ["O", 0.7929, 0.5576, 0.806], ["O", 0.4632, 0.5324, 0.7195], ["Sc", 0.2497, 0.4122, 0.7088], ["Sc", 0.5497, 0.1059, 0.8247], ["O", 0.2569, 0.229, 0.7883], ["O", 0.9958, 0.0016, 0.9589], ["O", 0.1525, 0.7341, 0.8051], ["O", 0.7819, 0.9265, 0.6983], ["O", 0.5254, 0.7666, 0.7558], ["Sc", 0.168, 0.4908, 0.9374], ["Ca", 0.2499, 0.7972, 0.9466], ["O", 0.6438, 0.7123, 0.8293], ["O", 0.9038, 0.1086, 0.7596], ["O", 0.8558, 0.0658, 0.9033], ["O", 0.4065, 0.1379, 0.6961], ["Ca", 0.8052, 0.8737, 0.7804], ["O", 0.163, 0.1903, 0.9098], ["Sc", 0.1912, 0.173, 0.6432], ["O", 0.8695, 0.2429, 0.6805], ["Ca", 0.5102, 0.1834, 0.6511], ["O", 0.7017, 0.1466, 0.7281], ["O", 0.3418, 0.17, 0.6241], ["O", 0.0784, 0.2132, 0.7137], ["Ca", 0.1318, 0.5175, 0.8362], ["O", 0.6432, 0.4255, 0.8582], ["O", 0.4095, 0.0152, 0.7567], ["Ca", 0.3541, 0.8271, 0.6485], ["Sc", 0.4681, 0.7168, 0.828], ["Sc", 0.8668, 0.3232, 0.6422], ["O", 0.0805, 0.0127, 0.6733], ["Sc", 0.8797, 0.2276, 0.8823], ["Ca", 0.1875, 0.697, 0.7047], ["O", 0.126, 0.863, 0.9205], ["O", 0.6809, 0.8386, 0.9603], ["O", 0.3346, 0.6554, 0.9609], ["O", 0.4774, 0.9862, 0.9586], ["Ca", 0.7994, 0.2496, 0.7725], ["Sc", 0.5142, 0.1751, 0.9428], ["Ca", 0.8657, 0.0295, 0.6545], ["Sc", 0.0493, 0.7102, 0.8883], ["Ca", 0.2433, 0.0555, 0.8895], ["O", 0.5122, 0.0093, 0.6268], ["Sc", 0.1181, 0.1943, 0.7561], ["Sc", 0.1917, 0.101, 0.8199], ["O", 0.6744, 0.2033, 0.9112], ["Sc", 0.9369, 0.8254, 0.9346], ["O", 0.042, 0.5301, 0.9622], ["O", 0.7266, 0.2232, 0.8507], ["O", 0.3383, 0.6196, 0.7956], ["O", 0.4699, 0.4535, 0.9627], ["O", 0.2709, 0.5628, 0.6825]]}, "structure_after_r2scan": {"lattice_angstrom": [[9.567, 5.524, 0.0], [-9.567, 5.524, 0.0], [0.0, 0.0, 47.863]], "sites_fractional": [["Ga", 0.0034, 0.5036, 0.588], ["Ga", 0.1701, 0.8364, 0.5875], ["Ga", 0.0024, 0.001, 0.5851], ["Ga", 0.1644, 0.3336, 0.5852], ["Ga", 0.3337, 0.666, 0.5861], ["Ga", 0.3357, 0.1673, 0.586], ["Ga", 0.495, 0.4994, 0.5882], ["Ga", 0.6657, 0.8328, 0.5787], ["Ga", 0.5029, 0.0051, 0.5893], ["Ga", 0.671, 0.3355, 0.5869], ["Ga", 0.8389, 0.6743, 0.5866], ["Ga", 0.8344, 0.1671, 0.5853], ["N", 0.1686, 0.6692, 0.5733], ["N", 0.3364, 0.0012, 0.5732], ["N", 0.1689, 0.1687, 0.5723], ["N", 0.333, 0.4999, 0.5724], ["N", 0.5001, 0.8367, 0.5731], ["N", 0.5035, 0.337, 0.5738], ["N", 0.6653, 0.6645, 0.5731], ["N", 0.8342, 0.9997, 0.572], ["N", 0.6672, 0.1677, 0.573], ["N", 0.8359, 0.5051, 0.5736], ["N", 0.0044, 0.8361, 0.5723], ["N", 0.9998, 0.3351, 0.5724], ["Ga", 0.166, 0.6668, 0.5326], ["Ga", 0.3336, 0.9998, 0.5327], ["Ga", 0.1677, 0.1675, 0.5319], ["Ga", 0.3334, 0.4998, 0.5321], ["Ga", 0.4977, 0.8344, 0.5317], ["Ga", 0.5007, 0.3338, 0.5327], ["Ga", 0.6664, 0.6638, 0.5316], ["Ga", 0.8353, 0.0019, 0.5309], ["Ga", 0.6658, 0.1666, 0.5324], ["Ga", 0.834, 0.5004, 0.5328], ["Ga", 0.0012, 0.8334, 0.532], ["Ga", 0.0004, 0.3345, 0.5321], ["N", 0.0, 0.5, 0.5186], ["N", 0.1667, 0.8333, 0.5186], ["N", 0.0, 0.0, 0.5186], ["N", 0.1667, 0.3333, 0.5186], ["N", 0.3333, 0.6667, 0.5186], ["N", 0.3333, 0.1667, 0.5186], ["N", 0.5, 0.5, 0.5186], ["N", 0.6667, 0.8333, 0.5186], ["N", 0.5, 0.0, 0.5186], ["N", 0.6667, 0.3333, 0.5186], ["N", 0.8333, 0.6667, 0.5186], ["N", 0.8333, 0.1667, 0.5186], ["Ga", 0.0, 0.5, 0.4777], ["Ga", 0.1667, 0.8333, 0.4777], ["Ga", 0.0, 0.0, 0.4777], ["Ga", 0.1667, 0.3333, 0.4777], ["Ga", 0.3333, 0.6667, 0.4777], ["Ga", 0.3333, 0.1667, 0.4777], ["Ga", 0.5, 0.5, 0.4777], ["Ga", 0.6667, 0.8333, 0.4777], ["Ga", 0.5, 0.0, 0.4777], ["Ga", 0.6667, 0.3333, 0.4777], ["Ga", 0.8333, 0.6667, 0.4777], ["Ga", 0.8333, 0.1667, 0.4777], ["N", 0.1667, 0.6667, 0.4643], ["N", 0.3333, 1.0, 0.4643], ["N", 0.1667, 0.1667, 0.4643], ["N", 0.3333, 0.5, 0.4643], ["N", 0.5, 0.8333, 0.4643], ["N", 0.5, 0.3333, 0.4643], ["N", 0.6667, 0.6667, 0.4643], ["N", 0.8333, 1.0, 0.4643], ["N", 0.6667, 0.1667, 0.4643], ["N", 0.8333, 0.5, 0.4643], ["N", 0.0, 0.8333, 0.4643], ["N", 1.0, 0.3333, 0.4643], ["Ga", 0.1667, 0.6667, 0.4234], ["Ga", 0.3333, 1.0, 0.4234], ["Ga", 0.1667, 0.1667, 0.4234], ["Ga", 0.3333, 0.5, 0.4234], ["Ga", 0.5, 0.8333, 0.4234], ["Ga", 0.5, 0.3333, 0.4234], ["Ga", 0.6667, 0.6667, 0.4234], ["Ga", 0.8333, 1.0, 0.4234], ["Ga", 0.6667, 0.1667, 0.4234], ["Ga", 0.8333, 0.5, 0.4234], ["Ga", 0.0, 0.8333, 0.4234], ["Ga", 1.0, 0.3333, 0.4234], ["N", 0.0, 0.5, 0.41], ["N", 0.1667, 0.8333, 0.41], ["N", 0.0, 0.0, 0.41], ["N", 0.1667, 0.3333, 0.41], ["N", 0.3333, 0.6667, 0.41], ["N", 0.3333, 0.1667, 0.41], ["N", 0.5, 0.5, 0.41], ["N", 0.6667, 0.8333, 0.41], ["N", 0.5, 0.0, 0.41], ["N", 0.6667, 0.3333, 0.41], ["N", 0.8333, 0.6667, 0.41], ["N", 0.8333, 0.1667, 0.41], ["Ga", 0.0, 0.5, 0.3692], ["Ga", 0.1667, 0.8333, 0.3692], ["Ga", 0.0, 0.0, 0.3692], ["Ga", 0.1667, 0.3333, 0.3692], ["Ga", 0.3333, 0.6667, 0.3692], ["Ga", 0.3333, 0.1667, 0.3692], ["Ga", 0.5, 0.5, 0.3692], ["Ga", 0.6667, 0.8333, 0.3692], ["Ga", 0.5, 0.0, 0.3692], ["Ga", 0.6667, 0.3333, 0.3692], ["Ga", 0.8333, 0.6667, 0.3692], ["Ga", 0.8333, 0.1667, 0.3692], ["N", 0.1667, 0.6667, 0.3558], ["N", 0.3333, 1.0, 0.3558], ["N", 0.1667, 0.1667, 0.3558], ["N", 0.3333, 0.5, 0.3558], ["N", 0.5, 0.8333, 0.3558], ["N", 0.5, 0.3333, 0.3558], ["N", 0.6667, 0.6667, 0.3558], ["N", 0.8333, 1.0, 0.3558], ["N", 0.6667, 0.1667, 0.3558], ["N", 0.8333, 0.5, 0.3558], ["N", 0.0, 0.8333, 0.3558], ["N", 1.0, 0.3333, 0.3558], ["H", 0.3333, 1.0, 0.3345], ["H", 0.1667, 0.1667, 0.3345], ["H", 0.3333, 0.5, 0.3345], ["H", 0.5, 0.8333, 0.3345], ["H", 0.6667, 0.6667, 0.3345], ["H", 0.6667, 0.1667, 0.3345], ["H", 0.8333, 0.5, 0.3345], ["H", 0.0, 0.8333, 0.3345], ["H", 1.0, 0.3333, 0.3345], ["Ga", 0.0029, 0.503, 0.0002], ["Ga", 0.1631, 0.8344, 0.0102], ["Ga", 0.9974, 0.0026, 0.9976], ["Ga", 0.1641, 0.3324, 0.9995], ["Ga", 0.3367, 0.6647, 0.9993], ["Ga", 0.3314, 0.1669, 0.0001], ["Ga", 0.496, 0.4916, 0.9997], ["Ga", 0.671, 0.8342, 0.9977], ["Ga", 0.4991, 0.9964, 0.998], ["Ga", 0.6631, 0.3313, 0.0022], ["Ga", 0.8319, 0.663, 0.9983], ["Ga", 0.8308, 0.1653, 0.9985], ["N", 0.1706, 0.6694, 0.0141], ["N", 0.3346, 0.0003, 0.0135], ["N", 0.164, 0.1653, 0.0129], ["N", 0.3309, 0.4977, 0.0135], ["N", 0.5016, 0.833, 0.0124], ["N", 0.4964, 0.3294, 0.015], ["N", 0.665, 0.6629, 0.0121], ["N", 0.8334, 0.0006, 0.013], ["N", 0.663, 0.1615, 0.0132], ["N", 0.8344, 0.4996, 0.0135], ["N", 0.9958, 0.8353, 0.0135], ["N", 0.9983, 0.3333, 0.0131], ["Ga", 0.1675, 0.6642, 0.0552], ["Ga", 0.3372, 0.0034, 0.055], ["Ga", 0.1658, 0.1665, 0.0536], ["Ga", 0.333, 0.4992, 0.0539], ["Ga", 0.501, 0.8337, 0.0533], ["Ga", 0.4996, 0.3336, 0.0548], ["Ga", 0.6659, 0.6663, 0.0531], ["Ga", 0.8329, 0.0002, 0.0534], ["Ga", 0.6667, 0.1655, 0.0538], ["Ga", 0.8335, 0.5004, 0.054], ["Ga", 0.9958, 0.8339, 0.0549], ["Ga", 0.9994, 0.3323, 0.0537], ["N", 0.0, 0.5, 0.0676], ["N", 0.1667, 0.8333, 0.0676], ["N", 0.0, 0.0, 0.0676], ["N", 0.1667, 0.3333, 0.0676], ["N", 0.3333, 0.6667, 0.0676], ["N", 0.3333, 0.1667, 0.0676], ["N", 0.5, 0.5, 0.0676], ["N", 0.6667, 0.8333, 0.0676], ["N", 0.5, 0.0, 0.0676], ["N", 0.6667, 0.3333, 0.0676], ["N", 0.8333, 0.6667, 0.0676], ["N", 0.8333, 0.1667, 0.0676], ["Ga", 0.0, 0.5, 0.1085], ["Ga", 0.1667, 0.8333, 0.1085], ["Ga", 0.0, 0.0, 0.1085], ["Ga", 0.1667, 0.3333, 0.1085], ["Ga", 0.3333, 0.6667, 0.1085], ["Ga", 0.3333, 0.1667, 0.1085], ["Ga", 0.5, 0.5, 0.1085], ["Ga", 0.6667, 0.8333, 0.1085], ["Ga", 0.5, 0.0, 0.1085], ["Ga", 0.6667, 0.3333, 0.1085], ["Ga", 0.8333, 0.6667, 0.1085], ["Ga", 0.8333, 0.1667, 0.1085], ["N", 0.1667, 0.6667, 0.1219], ["N", 0.3333, 1.0, 0.1219], ["N", 0.1667, 0.1667, 0.1219], ["N", 0.3333, 0.5, 0.1219], ["N", 0.5, 0.8333, 0.1219], ["N", 0.5, 0.3333, 0.1219], ["N", 0.6667, 0.6667, 0.1219], ["N", 0.8333, 1.0, 0.1219], ["N", 0.6667, 0.1667, 0.1219], ["N", 0.8333, 0.5, 0.1219], ["N", 0.0, 0.8333, 0.1219], ["N", 1.0, 0.3333, 0.1219], ["Ga", 0.1667, 0.6667, 0.1628], ["Ga", 0.3333, 1.0, 0.1628], ["Ga", 0.1667, 0.1667, 0.1628], ["Ga", 0.3333, 0.5, 0.1628], ["Ga", 0.5, 0.8333, 0.1628], ["Ga", 0.5, 0.3333, 0.1628], ["Ga", 0.6667, 0.6667, 0.1628], ["Ga", 0.8333, 1.0, 0.1628], ["Ga", 0.6667, 0.1667, 0.1628], ["Ga", 0.8333, 0.5, 0.1628], ["Ga", 0.0, 0.8333, 0.1628], ["Ga", 1.0, 0.3333, 0.1628], ["N", 0.0, 0.5, 0.1762], ["N", 0.1667, 0.8333, 0.1762], ["N", 0.0, 0.0, 0.1762], ["N", 0.1667, 0.3333, 0.1762], ["N", 0.3333, 0.6667, 0.1762], ["N", 0.3333, 0.1667, 0.1762], ["N", 0.5, 0.5, 0.1762], ["N", 0.6667, 0.8333, 0.1762], ["N", 0.5, 0.0, 0.1762], ["N", 0.6667, 0.3333, 0.1762], ["N", 0.8333, 0.6667, 0.1762], ["N", 0.8333, 0.1667, 0.1762], ["Ga", 0.0, 0.5, 0.2171], ["Ga", 0.1667, 0.8333, 0.2171], ["Ga", 0.0, 0.0, 0.2171], ["Ga", 0.1667, 0.3333, 0.2171], ["Ga", 0.3333, 0.6667, 0.2171], ["Ga", 0.3333, 0.1667, 0.2171], ["Ga", 0.5, 0.5, 0.2171], ["Ga", 0.6667, 0.8333, 0.2171], ["Ga", 0.5, 0.0, 0.2171], ["Ga", 0.6667, 0.3333, 0.2171], ["Ga", 0.8333, 0.6667, 0.2171], ["Ga", 0.8333, 0.1667, 0.2171], ["N", 0.1667, 0.6667, 0.2304], ["N", 0.3333, 1.0, 0.2304], ["N", 0.1667, 0.1667, 0.2304], ["N", 0.3333, 0.5, 0.2304], ["N", 0.5, 0.8333, 0.2304], ["N", 0.5, 0.3333, 0.2304], ["N", 0.6667, 0.6667, 0.2304], ["N", 0.8333, 1.0, 0.2304], ["N", 0.6667, 0.1667, 0.2304], ["N", 0.8333, 0.5, 0.2304], ["N", 0.0, 0.8333, 0.2304], ["N", 1.0, 0.3333, 0.2304], ["H", 0.3333, 1.0, 0.2517], ["H", 0.1667, 0.1667, 0.2517], ["H", 0.3333, 0.5, 0.2517], ["H", 0.5, 0.8333, 0.2517], ["H", 0.6667, 0.6667, 0.2517], ["H", 0.6667, 0.1667, 0.2517], ["H", 0.8333, 0.5, 0.2517], ["H", 0.0, 0.8333, 0.2517], ["H", 1.0, 0.3333, 0.2517], ["O", 0.8611, 0.7196, 0.8977], ["O", 0.1703, 0.3298, 0.6241], ["Sc", 0.3754, 0.5387, 0.7631], ["O", 0.4715, 0.9217, 0.812], ["O", 0.8414, 0.7074, 0.6245], ["Sc", 0.3981, 0.2403, 0.7715], ["Ca", 0.9791, 0.7456, 0.8263], ["O", 0.3365, 0.523, 0.855], ["O", 0.3836, 0.8681, 0.6975], ["O", 0.941, 0.4247, 0.8029], ["Sc", 0.9814, 0.1616, 0.9354], ["O", 0.9951, 0.9304, 0.8039], ["O", 0.4331, 0.246, 0.9105], ["O", 0.4282, 0.0802, 0.8603], ["Sc", 0.4509, 0.0424, 0.7205], ["Sc", 0.1925, 0.3306, 0.8782], ["Ca", 0.1186, 0.8855, 0.768], ["Ca", 0.7495, 0.3556, 0.7102], ["O", 0.8288, 0.1705, 0.9603], ["O", 0.4872, 0.5073, 0.6268], ["O", 0.0551, 0.9915, 0.7369], ["O", 0.626, 0.2934, 0.7976], ["O", 0.1588, 0.7063, 0.7503], ["O", 0.3321, 0.1588, 0.962], ["O", 0.5612, 0.3267, 0.7408], ["O", 0.249, 0.2229, 0.8536], ["Ca", 0.876, 0.8131, 0.7134], ["O", 0.9519, 0.568, 0.8557], ["Sc", 0.3492, 0.6527, 0.8878], ["O", 0.9833, 0.7271, 0.6836], ["Sc", 0.0511, 0.5164, 0.768], ["O", 0.0255, 0.3067, 0.859], ["Sc", 0.3413, 0.8122, 0.7753], ["O", 0.4861, 0.453, 0.7813], ["Ca", 0.5119, 0.7629, 0.7109], ["O", 0.6117, 0.391, 0.682], ["Sc", 0.4594, 0.3566, 0.7086], ["O", 0.6486, 0.3225, 0.9646], ["O", 0.1623, 0.4291, 0.7492], ["Sc", 0.3121, 0.4954, 0.6455], ["O", 0.545, 0.7589, 0.899], ["Ca", 0.652, 0.98, 0.9304], ["O", 0.1274, 0.8744, 0.8604], ["Sc", 0.7852, 0.4333, 0.83], ["Ca", 0.6775, 0.5215, 0.6454], ["Ca", 0.8368, 0.3762, 0.9412], ["O", 0.3396, 0.1015, 0.8087], ["Sc", 0.8257, 0.1123, 0.7151], ["O", 0.9976, 0.4888, 0.6257], ["O", 0.2802, 0.3169, 0.6766], ["O", 0.7665, 0.6823, 0.7508], ["Sc", 0.3165, 0.3062, 0.9381], ["O", 0.1859, 0.6551, 0.9091], ["O", 0.3449, 0.6604, 0.6239], ["Sc", 0.7026, 0.4981, 0.7678], ["Sc", 0.2904, 0.8943, 0.8379], ["O", 0.1668, 0.8369, 0.6261], ["O", 0.6843, 0.3361, 0.6259], ["O", 0.2863, 0.2564, 0.7364], ["O", 0.0046, 0.0073, 0.6231], ["Ca", 0.6694, 0.6703, 0.8729], ["O", 0.1552, 0.324, 0.9605], ["O", 0.8646, 0.4496, 0.7497], ["O", 0.8653, 0.677, 0.9612], ["Sc", 0.5707, 0.2588, 0.8797], ["Ca", 0.5126, 0.6467, 0.9406], ["Sc", 0.1725, 0.1092, 0.7053], ["Ca", 0.4498, 0.4275, 0.8297], ["Sc", 0.012, 0.8308, 0.6473], ["O", 0.9923, 0.3448, 0.915], ["O", 0.3111, 0.7439, 0.8548], ["O", 0.311, 0.4778, 0.9125], ["O", 0.8348, 0.1577, 0.6232], ["O", 0.7853, 0.5898, 0.8052], ["O", 0.4263, 0.5253, 0.7199], ["Sc", 0.2167, 0.4094, 0.7073], ["Sc", 0.5358, 0.1286, 0.8231], ["O", 0.2089, 0.2323, 0.7886], ["O", 0.9877, 0.0038, 0.9591], ["O", 0.1761, 0.7847, 0.8048], ["O", 0.7485, 0.9199, 0.6975], ["O", 0.4657, 0.7494, 0.756], ["Sc", 0.16, 0.4926, 0.9376], ["Ca", 0.2388, 0.7976, 0.9467], ["O", 0.6085, 0.7086, 0.8287], ["O", 0.8786, 0.1286, 0.7569], ["O", 0.8425, 0.0687, 0.9034], ["O", 0.3695, 0.133, 0.6959], ["Ca", 0.7603, 0.7888, 0.7908], ["O", 0.1504, 0.1914, 0.9106], ["Sc", 0.1785, 0.1706, 0.6429], ["O", 0.8374, 0.2448, 0.6812], ["Ca", 0.4952, 0.1772, 0.6523], ["O", 0.6582, 0.1313, 0.7274], ["O", 0.3321, 0.1685, 0.6245], ["O", 0.0466, 0.2085, 0.7111], ["Ca", 0.1127, 0.5109, 0.8352], ["O", 0.6205, 0.4346, 0.8573], ["O", 0.3579, 0.997, 0.757], ["Ca", 0.3356, 0.8191, 0.6489], ["Sc", 0.4378, 0.7191, 0.8269], ["Sc", 0.8516, 0.3215, 0.6424], ["O", 0.0542, 0.0095, 0.6724], ["Sc", 0.8557, 0.2289, 0.8829], ["Ca", 0.1524, 0.6935, 0.7037], ["O", 0.1165, 0.8657, 0.9209], ["O", 0.6758, 0.836, 0.9599], ["O", 0.3288, 0.6584, 0.9608], ["O", 0.4717, 0.9886, 0.9586], ["Ca", 0.7645, 0.2345, 0.7718], ["Sc", 0.5064, 0.1769, 0.9425], ["Ca", 0.8531, 0.0251, 0.6552], ["Sc", 0.0399, 0.7147, 0.8887], ["Ca", 0.2315, 0.0632, 0.8897], ["O", 0.4982, 0.0033, 0.6273], ["Sc", 0.0799, 0.191, 0.7548], ["Sc", 0.1645, 0.1044, 0.8197], ["O", 0.6703, 0.2125, 0.9104], ["Sc", 0.927, 0.8266, 0.935], ["O", 0.035, 0.5307, 0.9627], ["O", 0.7105, 0.2387, 0.8505], ["O", 0.296, 0.6082, 0.7969], ["O", 0.4647, 0.4572, 0.9624], ["O", 0.2453, 0.5631, 0.6812]]}, "definitions": "The barrier for holes is the channel's valence edge less the insulator's, and that for electrons is the insulator's conduction edge less the channel's. By our own rule, the glass's valence edge passes over one filled level for every 20 anions, which in oxides usually puts it 0.2 to 0.7 eV under the highest, and with nitrogen can put it further. Its conduction edge passes over up to as many empty levels that are spread over fewer than ten atoms.", "run_times": ["r²SCAN and HSE06 on the channel's crystal (4 atoms): 11 s on 16 vCPUs (Intel Xeon).", "melt, quench and vibrations of the glass with PET-MAD, 6 runs (108 atoms): 1,747 to 2,456 s each on 4 vCPUs (AMD EPYC).", "r²SCAN relaxation of the glass in the DFT code, 6 runs (108 atoms): 150 to 743 s each on 16 vCPUs (AMD EPYC, Intel Xeon).", "levels of the glass in the DFT code, once with HSE06 and twice with dielectric-dependent PBE0, 6 runs (108 atoms): 341 to 473 s each on 16 vCPUs (AMD EPYC, Intel Xeon).", "melt and quench of the insulator on the channel with PET-MAD, 10 runs (292 atoms): 1,396 to 2,724 s each on 16 vCPUs (AMD EPYC).", "r²SCAN relaxation of the stack in the DFT code, 10 runs (382 atoms): 433 to 1,124 s each on 16 vCPUs (Intel Xeon)."]}